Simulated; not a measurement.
{"formula": "Sr3Mg2Cu2As4", "space_group": "P-3m1", "property": "point defect", "of": {"defect": "Fe on Mg's site"}, "method": {"name": "DD-RSH-CAM supercell at one k-point, with the atoms held where r²SCAN left them after a search in PBEsol, and corrected for its size", "program": "VASP 6.6.1, with our DFT code for the band gap and the permittivities, and pydefect 0.10.1 for the correction", "known_error": "Only four levels of V to Ni in semiconductors were checked, which were 0.5 eV from measured ones on average and up to 1.2."}, "notes": ["Charges from +2 to −2 were calculated, in a supercell of 77 atoms whose images lie 11.4 Å apart. There, at one mean-value k-point, away from Γ, VASP relaxed 25 defect structures with PBEsol, and then, with r²SCAN, the best at each charge that the defect held. A relaxation stops, often at its first step in the second functional, once it is predicted to gain under 4 meV more in the first or 8 meV in the second, and that gain is counted. One that runs out of steps may have up to 50 meV left. The size correction (after Kumagai and Oba) uses a static permittivity of 15.8 to 16.1 by axis.", "Where Fe has a partly filled d or f shell, its levels are less sure, since its structures and spins come from semilocal functionals, and a hybrid too can misplace such a shell.", "An electron that might trap itself beside it wasn't sought. Only the nearest neighbours are listed, so longer bonds may be left out."], "values": {"host_band_gap_eV": 1.13, "stable_charges": [0], "transition_levels": []}, "structure": {"cell": {"a": 4.317, "c": 15.979}, "sites": [["Sr", "1a", 0, 0, 0], ["Sr", "2c", 0, 0, 0.265], ["Mg", "2d", "1/3", "2/3", 0.4405], ["Cu", "2d", "1/3", "2/3", 0.867], ["As", "2d", "1/3", "2/3", 0.1325], ["As", "2d", "1/3", "2/3", 0.6113]], "relaxed_in": "r²SCAN", "starting_structure": "a calculated one from the Alexandria database"}, "ground_state": {"method": "r²SCAN", "program": "our DFT code", "energy_above_hull_meV_per_atom": 7, "magnetic_order": "none"}, "notes_on_the_results": {"notes": ["VASP then ran DD-RSH-CAM on four of the defect's structures and on the perfect cell, with the atoms held. Those are the states that were stable in r²SCAN or might become so, with any other spin that lay lowest in PBEsol but that neither of the two could hold, and the hybrid hasn't tested any other charge. The valence-band top is the perfect cell's highest level, moved by r²SCAN's step from its k-point to the true top, and the gap of 1.1 eV is DD-RSH-CAM's by our DFT code. DD-RSH-CAM's share of exact exchange falls from 100% at short range to 10% at long range, which is the inverse of the crystal's electronic permittivity, and is half way between at 0.4 Å. In our tests DD-RSH-CAM gives Cu₂O its measured gap, but makes those of CuCl, CuBr and CuI 0.5 to 0.8 eV too wide.", "The defect is neutral at every Fermi level, with no level found in the gap. No positive state was found to be stable in the gap. No negative state was found to be stable in the gap (though the crossing (0/−1) lies only 0.15 eV inside the conduction band).", "Counting from the valence-band top, the study from r²SCAN's energies, in HSE06's gap of 1.0 eV, has (0/−1) at 0.55 eV. That puts (0/−1) 0.45 eV below HSE06's conduction-band bottom.", "At a charge of 0, with four unpaired electrons and 99% of the atoms' spin on one Fe, it has 4 As at 2.56 to 2.65 Å and 3 Mg at 3.04 to 3.11 Å, where Mg had 4 As at 2.63 to 2.73 Å and 3 Mg at 3.14 Å.", "In DD-RSH-CAM some of the charge is in a band at a charge of +2, so that state is left out.", "The remaining notes are on the crystal's structure and ground state.", "At its size, the gap in r²SCAN is typically 20 to 40% too narrow, by our tests, and can be under half the real one."]}, "run_times": {"this_property": ["Our DFT code, r²SCAN DFPT permittivity and Born charges with their ground state (11 atoms, 98 k-points, 242-point k-mesh for the density and further k-points of its own for the field's response): 90 s on 16 vCPUs (AMD EPYC).", "Our DFT code, RPA@r²SCAN dielectric matrix at one q-point with its ground state (11 atoms, 4 k-points, 1,076 empty bands, 150 eV screening cutoff): 23 s on 16 vCPUs (AMD EPYC).", "Our DFT code, DD-RSH-CAM single point (11 atoms, 98 k-points): 80 s on 16 vCPUs (AMD EPYC).", "Our DFT code, DD-RSH-CAM's screened stand-in single point with band energies, 2 runs (11 atoms, 98 k-points, bands at 1 k-point): 93 s to 1.9 min each on 16 vCPUs (AMD EPYC).", "Our DFT code, r²SCAN single point (11 atoms, 54 k-points): 9 s on 4 vCPUs (AMD EPYC).", "Our DFT code, HSE06 single point with band energies, 2 runs (11 atoms, 98 k-points, bands at 1 k-point): 71 to 73 s each on 16 vCPUs (AMD EPYC).", "Our DFT code, r²SCAN single point with band energies (11 atoms, 98 k-points, bands at 4 k-points): 9 s on 4 vCPUs (AMD EPYC).", "Our DFT code, r²SCAN DFPT Γ-point phonons, permittivity and Born charges with their ground state (11 atoms, 98 k-points, 242-point k-mesh for the density and further k-points of its own for the field's response): 2.4 min on 16 vCPUs (AMD EPYC).", "pydefect, finite-size charge corrections, 28 runs: 2 to 3 s each on 4 vCPUs, summing to 69 s.", "Its runs, timed or not, include those on the perfect crystal, and the semilocal search for the defect's structures."]}}